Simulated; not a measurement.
{"formula": "NaAu2PSe4", "space_group": "I222", "property": "refractive index and optical absorption", "method": {"name": "r²SCAN+rVV10 by independent particles, moved to HSE06's gap, without excitons, local fields, phonons or spin–orbit coupling", "program": "dft", "known_error": "In our tests on 54 crystals with direct gaps over 1.2 eV, it missed the refractive index measured below the gap by 3% on average, while Abbe numbers were about a quarter too high, and absorption near the edge was often only half the measured."}, "notes": ["Local fields would lower the index and the absorption most for light polarised perpendicular to its layers. In our tests on four layered semiconductors, that index less the one within the layers was 0.2 to 0.6 too high, so a large birefringence may be half the real one, and a small one many times too small or of the wrong sign. If p, d or f levels of Au form a band edge, spin–orbit coupling mixes them, which can brighten a weak or forbidden transition, though not one that parity forbids, and can shrink the spread between polarisations.", "The onsets share the error of HSE06's gap. In our tests on 150 semiconductors to which it gave 1 to 4 eV, HSE06 missed the measured gap by 0.3 eV on average, and was up to about 1 eV too narrow in ionic ones.", "Coordinates of k are in the reciprocal axes of the conventional cell.", "The remaining notes are on the crystal's structure and ground state.", "The gap in r²SCAN+rVV10 is typically 20 to 30% too narrow, by our tests."], "caution": "Some of these results are doubtful; see the notes after them.", "values": {"refractive_index_at_long_wavelengths": 2.66, "electronic_permittivity": 7.06, "refractive_index_at_589_nm": 2.93, "refractive_index_at_589_nm_by_polarisation": {"along a": 3.11, "along b": 2.71, "along c": 2.94}, "birefringence_at_long_wavelengths": 0.315, "birefringence_at_589_nm": 0.397, "abbe_number": null, "onset_of_direct_absorption_at_1_per_μm_eV": 2.32, "onset_above_band_gap_eV": 0.71, "onset_of_direct_absorption_at_10_per_μm_eV": 3.03, "direct_absorption_at_589_nm_per_μm": 0.68, "efficiency_of_an_ideal_solar_cell_0.5_μm_thick_by_direct_absorption_percent": 16.3}, "structure": {"cell": {"a": 6.412, "b": 7.018, "c": 8.941}, "sites": [["Na", "2a", 0, 0, 0], ["Au", "4h", 0.5, 0.2852, 0], ["P", "2d", 0, 0.5, 0], ["Se", "8k", 0.1908, 0.3197, 0.8442]], "relaxed_in": "r²SCAN+rVV10", "starting_structure": "a calculated one from the Alexandria database"}, "ground_state": {"method": "r²SCAN+rVV10", "program": "dft", "energy_above_hull_meV_per_atom": 58, "magnetic_order": "none"}, "notes_on_the_results": {"notes": ["Every transition is moved up by 0.51 eV, which makes the least direct gap 1.62 eV, as in HSE06. That is also its band gap.", "The transition across r²SCAN+rVV10's least direct gap, at the zone-boundary point k = (0, 0, 1), is weak: its Kane energy 2|p|²/m is 0.04 eV, as a mean over polarisations (0.00 along a, 0.13 along b and 0.00 along c). The first transition at that point whose mean Kane energy is 1 eV or more lies 1.36 eV higher.", "Direct absorption that is under 1 per μm, but can still matter in a thick piece, begins at the least direct gap of 1.62 eV.", "Some polarisation reaches 1 per μm at 1.95 eV, and at 2.52 eV all of them do, a spread of 0.56 eV. By axis, it is first reached at 2.38 eV along a, 2.52 eV along b and 1.95 eV along c.", "Up to 9 eV, the mean ε₂, smoothed by 0.1 eV, has peaks of 10 at 4.4 eV, 11 at 5.1 eV and 6.9 at 7.5 eV.", "Light of 589 nm lies above the direct gap, so the index there is the real part of a complex one, which we haven't tested and which can change fast with the wavelength. The mean index rises by 0.2751 from 656 to 486 nm, for an Abbe number of 7.0, which doesn't count, since the crystal absorbs at or near those wavelengths.", "Sunlight (AM1.5G) offers 24.9 mA/cm² above the band gap of 1.62 eV, of which a film 500 nm thick on a mirror, with no reflection at its front, absorbs 13.6. With only the radiative loss of a perfect absorber with that gap, a film's efficiency would be 16.3%."]}, "run_times": {"this_property": ["HSE06 single point with band energies (8 atoms, 75 k-points, bands at 2 k-points): 27 s on 16 vCPUs (Intel Xeon).", "r²SCAN+rVV10 single point with independent-particle optics (8 atoms, 96 k-points, 48-point k-mesh for the optics, 96 bands, k·p interpolation between the k-points): 80 s on 4 vCPUs (Intel Xeon).", "r²SCAN+rVV10 single point with independent-particle optics (8 atoms, 96 k-points, 1 k-point for the optics, 13 empty bands): 38 s on 4 vCPUs (Intel Xeon).", "Together these used 15 vCPU-minutes."]}}